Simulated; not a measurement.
{"formula": "YSc3O6", "space_group": "Ia-3", "property": "point defect", "of": {"defect": "Mg on Sc's site"}, "method": {"name": "r²SCAN supercell at one k-point, searched from several starting structures in PBEsol, relaxed in VASP, given its energies by single points in our DFT code, corrected for its size, and set against HSE06's band edges, with VASP's changes of energy in a larger supercell of 160 atoms", "program": "VASP 6.6.1 for the supercells' structures, with our DFT code for their energies, our DFT code for the band edges and the permittivity, and pydefect 0.10.1 for the correction", "known_error": "Twenty-four acceptors' levels were 0.26 eV from measured ones on average, and mostly too deep, and localised holes were up to 0.8 eV too deep; formation energies were 0.5 eV off for Schottky and Frenkel pairs, nearly all in halides, and a like calculation of neutral oxygen vacancies was 0.8 eV off; those tests had no larger supercell, with which 21 acceptors' error fell from 0.22 to 0.16 eV. All those tests but the oxygen vacancies' had VASP's energies for the supercells, and not our DFT code's. The cells weren't relaxed again in our DFT code, which would usually change the energies only slightly. A capture's relaxation and emission peak are more sensitive to that."}, "notes": ["The remaining notes are on the crystal's structure and ground state.", "The gap in r²SCAN is typically 20 to 30% too narrow, by our tests."], "caution": "Some of these results are doubtful; see the notes after them.", "structure": {"cell": {"a": 10.032}, "sites": [["Y", "8a", 0, 0, 0], ["Sc", "24d", 0.2804, 0, 0.25], ["O", "48e", 0.1022, 0.1484, 0.6318]], "relaxed_in": "r²SCAN", "starting_structure": "an ordered model of a disordered alloy, made by putting other elements into a structure from the Materials Project or the Crystallography Open Database and relaxing it with the learned potential PET-OMat"}, "values": {"host_band_gap_eV": 5.41, "stable_charges": [1, 0, -1], "transition_levels": [{"charges": "+1/0", "above_valence_band_eV": null, "below_conduction_band_eV": null}, {"charges": "0/-1", "above_valence_band_eV": 1.06, "below_conduction_band_eV": 4.35, "kind": "hole localised at the defect"}], "formation_energy_with_fermi_level_at_valence_band_top_eV": {"+1": 0.99, "0": 1.76, "-1": 2.82}, "formation_energy_with_fermi_level_in_mid_gap_eV": 0.12, "growth_for_these_energies": {"favours_the_defect": "most", "chemical_potentials_from_elements_at_0_K_eV": {"Mg": -4.85, "Sc": -7.99}, "in_equilibrium_with": ["the phases into which the crystal would decompose, in its place", "O₂ gas at 1000 K and 1 bar", "solid Sc₂O₃ from the Materials Project", "solid MgO from the Materials Project"]}, "unpaired_electrons": {"+1": 0, "0": 1, "-1": 0}, "capture_of_a_carrier": {"charge_before": 0, "captures": "electron", "zero_phonon_line_eV": 4.35, "relaxation_energy_eV": 1.12, "mean_phonon_energy_meV": 56, "huang_rhys_factor": 19.9, "classical_barrier_to_nonradiative_capture_eV": 2.34, "emission_peak_if_radiative_eV": 3.23, "emission_width_at_300_K_eV": 0.66}}, "ground_state": {"method": "r²SCAN", "program": "our DFT code", "energy_above_hull_meV_per_atom": 33, "magnetic_order": "none"}, "notes_on_the_results": {"notes": ["Charges from +1 to −1 were calculated, in a supercell of 80 atoms whose images lie 10.0 Å apart. There, at one mean-value k-point, away from Γ, VASP relaxed 17 defect structures with PBEsol, and then, with r²SCAN, the best at each charge that the defect held. A relaxation stops, often at its first step in the second functional, once it is predicted to gain under 4 meV more in the first or 8 meV in the second, and that gain is counted. One that runs out of steps may have up to 50 meV left. The size correction (after Kumagai and Oba) uses a static permittivity of 17.1.", "Aligned by the mean electrostatic potential, HSE06's valence-band top lies 0.69 eV below r²SCAN's, and its conduction-band bottom 0.54 eV above r²SCAN's, whose gap is 4.19 eV with the supercell's settings. Unless it is said below, a deep level stays put while those edges move, so its depth changes by that edge's shift.", "The formation energies and levels are from single points in our DFT code with r²SCAN, at the same k-point, on the structures that VASP relaxed: the perfect cell's and the defect's at charges of +1, 0 and −1, and also as the trapped hole distorts it. The elements' energies are our DFT code's too, as the chemical potentials are. The structures, the spins, the orbitals that decide which states count, the changes in the larger supercell and the relaxation that follows a capture are VASP's. So are r²SCAN's own gap and band edges above, and the energy by which the perfect crystal traps a carrier, which therefore compares only roughly with the energies here.", "With r²SCAN, VASP also relaxed the states that are stable or nearly so in a larger supercell, of 160 atoms whose images lie 14.2 Å apart, and corrected them likewise. That changed their energies by +0.02 eV at +1, −0.02 eV at 0 with the hole trapped and +0.02 eV at −1. The results include those changes, while the structures, the relaxation that follows a capture and any other state's energy are the first cell's. Counting from the valence-band top, the first cell alone gave (+1/0) unsettled at 0.80 eV; (0/−1) at 1.03 eV.", "The level (+1/0) isn't settled, since if the localised hole comes out too deep, it comes out too near the valence band. The crossing (+1/−1) doesn't depend on that, and lies 0.92 eV above the valence-band top. At the level (0/−1) the hole is localised on a single O (one with 1 Mg, 2 Sc and 1 Y neighbours). Its energy is taken from the orbital that it empties, in the distorted cell with that orbital filled, since r²SCAN would spread it out, and moves with the valence-band top from r²SCAN to HSE06.", "At a charge of −1, it has 6 O at 2.06 to 2.32 Å, where Sc had 6 O at 2.08 to 2.24 Å. At a charge of +1, it has 6 O at 2.07 to 2.11 Å, where Sc had 6 O at 2.08 to 2.24 Å, and 2 O atoms have moved 0.7 Å off their sites, and two O have formed a bond of 1.52 Å. At a charge of 0 the defect has the localised hole. 64% of its orbital is on one O, with 17% in all on two more O nearby. The first O's 2 bonds to Sc, of 2.04 to 2.08 Å, lengthen by 0.06 Å, its bond to Y, of 2.21 Å, lengthens by 0.14 Å, and its bond to Mg, of 2.31 Å, lengthens by 0.34 Å. The O moves 0.23 Å relative to those neighbours.", "These energies put the crystal 33 meV per atom above its competing phases of other formulas, so it is taken as level with them, which narrows the chemical potentials' range or fixes them.", "At a charge of 0 the defect can capture an electron from the conduction-band bottom, which frees 4.35 eV. The atoms then move, by 2.1 amu^½ Å in mass-weighted distance, and give 1.12 eV to phonons, so the emission peaks at 3.23 eV. Of that relaxation, 0.33 eV is the correction for the cell's size, mostly for the ions' polarisation beyond it. The motion and its forces are only those within the cell. By the forces that set off that motion, the phonons' mean energy is 56 meV, and so the Huang–Rhys factor is 20. That makes the band 0.59 eV wide at half its height in the cold, and 0.66 eV at 300 K. The two states' parabolas cross 2.3 eV up, which is the classical barrier to capture without light. Any error in HSE06's gap passes into these energies. Stiff modes rule the phonons' mean energy, so the Huang–Rhys factor is a lower bound. In our tests in GaN, this method's emission peaks were 0.15 to 0.9 eV too low.", "By this method a hole also traps itself in the perfect crystal, by 0.48 eV, so no more than the rest of its depth binds it to the defect.", "These numbers aren't settled, and are only for information. Counted from the valence-band top, the runs put the level (+1/0) at 0.77 eV.", "O₂ is taken as no richer than at 1000 K and 1 bar, and all else is at 0 K. With the Fermi level less than 2.59 eV below the conduction-band bottom its energy is below zero, so it would form until it had pushed the Fermi level back.", "The charge 0 is stable by only 0.15 eV, which is within this method's error, so it may not be stable at all. This Mg has no valence electron left to give once the defect's charge is −1, so at +1 the further holes are on the host's atoms. Only the nearest neighbours are listed, so longer bonds may be left out. HSE06 often makes so wide a gap too narrow, by a few tenths of an eV or, in the widest, by over 2 eV, so levels may lie further from one edge or both than is given, and one just inside the true gap may be missed. The edges' error also passes into the formation energies of charged states, and of those with a shallow or localised carrier."]}, "run_times": {"this_property": ["Our DFT code, r²SCAN single point (40 atoms, 3×3×3 k-mesh): 6 s on 16 vCPUs (AMD EPYC).", "Our DFT code, r²SCAN single point, 5 runs (80 atoms, 1 k-point): from 25 s (charged cell) to 56 s (spin-polarised) on 4 vCPUs (Intel Xeon), summing to 3.0 min.", "Our DFT code, HSE06 single point with band energies (40 atoms, 3×3×3 k-mesh, bands at 4 k-points): 2.9 min on 16 vCPUs (AMD EPYC).", "Our DFT code, r²SCAN single point with band energies, 2 runs (40 atoms, 32 k-points): 40 s (bands at 4 k-points) and 61 s (bands at 12 k-points) on 4 vCPUs (Intel Xeon).", "Our DFT code, r²SCAN DFPT Γ-point phonons, permittivity and Born charges with their ground state (40 atoms, 3×3×3 k-mesh, further k-points of its own for the field's response): 1.7 min on 16 vCPUs (AMD EPYC).", "pydefect, finite-size charge corrections, 28 runs: 2 to 4 s each on 4 vCPUs, summing to 62 s.", "Its runs, timed or not, include those on the perfect crystal, and any on an element, but not those behind its hull of competing phases."]}}